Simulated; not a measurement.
{"formula": "PbB4O7", "space_group": "Pmn2_1", "property": "dielectric response", "method": {"name": "r²SCAN perturbation theory, at 0 K", "program": "dft", "known_error": "In our tests of r²SCAN on salts of Pb or Bi, without spin–orbit coupling, the static permittivity was typically 17% from the measured one and up to 68% (12 crystals), and no electronic permittivity under 10 was compared with a measurement."}, "notes": ["r²SCAN can greatly overstate the polar distortion of a salt of Pb or Bi, and the frequencies and the static permittivity may then be well off.", "The indices and the reflectance, at normal incidence, hold well below the gap and above the vibrations, and the polarisability is by Clausius and Mossotti's relation. A single permittivity is a mean over directions, and the single index and the reflectance follow from the mean electronic permittivity. The principal indices are listed lowest first, and the birefringence is their spread.", "Tensors have x along a and y in the plane of a and b, and a Born tensor is that of the atom at its site's listed position, with a row for each direction of the field. An element's sites are numbered in the structure's order.", "The listed frequencies are harmonic, at Γ and transverse, with each degenerate set given once. Stability away from Γ wasn't calculated.", "The static permittivity is for a cell that keeps its shape, so it leaves out any part from a piezoelectric strain.", "The remaining notes are on the crystal's structure and ground state.", "The gap in r²SCAN is typically 20 to 30% too narrow, by our tests.", "With spin–orbit coupling a gap in r²SCAN is usually too narrow, so it needn't be nearer the real one than the gap without."], "values": {"static_permittivity": 16.1, "electronic_permittivity": 3.7, "ionic_permittivity": 12.4, "refractive_index": 1.92, "principal_refractive_indices": [1.919, 1.922, 1.927], "birefringence": 0.008, "reflectance_below_the_gap": 0.1, "electronic_polarisability_Å3_per_formula_unit": 11.6, "static_permittivity_tensor": [[12.0, 0, 0], [0, 21.8, 0], [0, 0, 14.6]], "electronic_permittivity_tensor": [[3.68, 0, 0], [0, 3.71, 0], [0, 0, 3.69]], "born_charges_e": [{"site": "Pb", "mean": 3.49, "tensor": [[3.24, 0, 0], [0, 3.72, 0.15], [0, 0.18, 3.51]]}, {"site": "B1", "mean": 2.65, "tensor": [[2.54, 0.15, 0.01], [-0.1, 2.78, 0.13], [0.09, 0.06, 2.62]]}, {"site": "B2", "mean": 2.62, "tensor": [[3.04, -0.22, -0.01], [-0.22, 2.31, 0.08], [-0.08, 0.09, 2.51]]}, {"site": "O1", "mean": -1.98, "tensor": [[-2.48, 0, 0], [0, -1.82, 0.34], [0, 0.33, -1.65]]}, {"site": "O2", "mean": -2.01, "tensor": [[-2.06, -0.11, -0.35], [-0.1, -1.8, -0.4], [-0.25, -0.37, -2.17]]}, {"site": "O3", "mean": -2.1, "tensor": [[-2.18, 0.38, -0.32], [0.48, -2.36, -0.26], [-0.32, -0.2, -1.76]]}, {"site": "O4", "mean": -1.91, "tensor": [[-1.71, -0.38, 0.34], [-0.38, -1.87, -0.16], [0.3, -0.13, -2.13]]}], "infrared_active_frequencies_cm-1": [49, 64, 79, 104, 122, 164, 245, 247, 273, 281, 292, 293, 351, 423, 432, 433, 486, 504, 507, 544, 564, 603, 611, 622, 622, 626, 649, 695, 704, 719, 773, 784, 786, 800, 806, 871, 876, 880, 914, 937, 950, 964, 989, 1004, 1013, 1032, 1075, 1075, 1090, 1146, 1189, 1332], "permittivity_that_each_adds": [0.21, 0.34, 4.65, 2.35, 1.87, 0.0, 0.04, 0.02, 0.0, 0.01, 0.03, 0.01, 0.05, 0.0, 0.0, 0.02, 0.0, 0.0, 0.02, 0.04, 0.0, 0.0, 0.05, 0.0, 0.11, 0.17, 0.08, 0.01, 0.17, 0.55, 0.08, 0.37, 0.01, 0.0, 0.03, 0.0, 0.16, 0.08, 0.0, 0.09, 0.0, 0.13, 0.16, 0.18, 0.01, 0.08, 0.01, 0.07, 0.01, 0.06, 0.15, 0.0], "other_optical_frequencies_cm-1": [106, 176, 262, 325, 412, 487, 525, 606, 627, 708, 735, 795, 927, 1007, 1044, 1083, 1130], "highest_polar_longitudinal_frequency_cm-1": 1333}, "measured": ["Measured: refractive index 1.935 (at 589 nm, higher of two listed indices).", "Measured: refractive index 1.915 (at 589 nm, lower of two listed indices)."], "structure": {"cell": {"a": 10.858, "b": 4.46, "c": 4.249}, "sites": [["Pb", "2a", 0, 0.1962, 0], ["B", "4b", 0.1221, 0.6741, 0.4926], ["B", "4b", 0.2485, 0.8233, 0.9653], ["O", "2a", 0, 0.7641, 0.3852], ["O", "4b", 0.1367, 0.7304, 0.8245], ["O", "4b", 0.1446, 0.3609, 0.419], ["O", "4b", 0.2194, 0.872, 0.3197]], "relaxed_in": "r²SCAN", "starting_structure": "a measured one from the Crystallography Open Database"}, "ground_state": {"method": "r²SCAN", "program": "dft", "energy_above_hull_meV_per_atom": 0, "magnetic_order": "none"}, "notes_on_the_results": {"notes": ["Of the 12.4 that the ions add to the mean permittivity, 4.65 comes from the vibration at 79 cm⁻¹ (kinetic energy 45% Pb, 41% O and 14% B), 2.35 from that at 104 cm⁻¹ (43% Pb, 43% O and 14% B) and 1.87 from that at 122 cm⁻¹ (44% O, 42% Pb and 14% B). The lowest vibration that adds 0.1 or more is at 49 cm⁻¹ (99% Pb), and adds 0.21. The polar vibrations' mean frequency, weighted by what each adds and taken over inverse squares, is 99 cm⁻¹.", "The lowest optical vibration's kinetic energy is 99% Pb, and the highest one's 66% B and 34% O."]}, "run_times": {"this_property": ["r²SCAN DFPT Γ-point phonons, permittivity and Born charges with their ground state (24 atoms, 60 k-points, further k-points of its own for the field's response): 50 s on 16 vCPUs (AMD EPYC)."]}}